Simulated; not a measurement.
{"formula": "BaCuCo2F8", "space_group": "P-1", "property": "band gap", "method": {"name": "HSE06, without phonons or spin–orbit coupling", "program": "dft", "known_error": "In our tests on 44 magnetic insulators of 3d metals, HSE06 missed the measured gap, mostly an edge of absorption, by 0.7 eV on average, and was usually too wide."}, "notes": ["Whether the gap is direct is judged in the zone of the magnetic cell, which is twice as large as the crystal's primitive cell and folds its bands.", "Excitations within a partly filled d shell can absorb light far below this gap.", "The remaining notes are on the crystal's structure and ground state.", "r²SCAN+U can choose the wrong magnetic order, or give one to a crystal that really has none."], "structure": {"cell": {"a": 4.56, "b": 5.133, "c": 7.534, "alpha": 94.64, "beta": 91.17, "gamma": 96.55}, "sites": [["Ba", "1a", 0, 0, 0], ["Cu", "1b", 0, 0, 0.5], ["Co", "2i", 0.4742, 0.5317, 0.6934], ["F", "2i", 0.1356, 0.2273, 0.3235], ["F", "2i", 0.1517, 0.2426, 0.7102], ["F", "2i", 0.3568, 0.717, 0.4836], ["F", "2i", 0.4392, 0.7282, 0.9227]], "relaxed_in": "r²SCAN+U (U = 2.3 eV on Co)", "starting_structure": "a calculated one from the Alexandria database"}, "values": {"band_gap_eV": 3.47, "gap_type": "direct", "least_direct_gap_eV": 3.47, "sizes_of_the_largest_moments_within_atomic_spheres_μB": {"Co": 2.59, "Cu": 0.83}}, "ground_state": {"method": "r²SCAN+U", "program": "dft", "energy_above_hull_meV_per_atom": 109, "band_gap_eV": 1.49, "magnetic_order": "antiferromagnetic"}, "run_times": {"this_property": ["HSE06 single point with band energies (24 atoms, 36 k-points, bands at 7 k-points, spin-polarised): 2.0 min on 16 vCPUs (AMD EPYC)."]}}